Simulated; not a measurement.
{"material": "amorphous SiO₂/largely crystalline HfO₂ with an oxide layer of Ho", "family": "dipole layers between amorphous silica and largely crystalline hafnia", "design": {"dopant": "Ho", "codopant": null, "share": 50}, "added_cations_1e14_per_cm2": {"Ho": 7.26}, "method": "Learned potentials made this structure. NEP89 quenched the two films, and PET-MAD relaxed them, and then, with every mass set to 25 u, melted the middle of the stack at 5000 K, held it at 3200 K for 4.5 ps, cooled it to 1400 K in 9 ps and then to 100 K, and relaxed it. r²SCAN in our DFT code at 500 eV (PAW, Γ point, dipole correction) then relaxed it for up to 12 steps, towards 0.12 eV/Å. Atoms tagged 0 stayed where the potentials put them, and those tagged 2 moved as one body. The undoped stacks' and crystalline oxides' values were calculated beforehand in our DFT code, with the same PAW files. A threshold shift is the vacuum step of a blank, which is the same stack with a layer of HfO₂, less this stack's. The learned potential is poor for open 4f shells, so it melted Y in place of Ho, and only the DFT relaxation tells the two apart. There Ho is trivalent, with its 4f electrons held in the core, so their levels are left out of the gap.", "check_against_measurements": "This method missed its check: for six elements, differences between mean shifts were 0.32 V off, where 0.25 was allowed and predicting no change gives 0.44. That supports a large change's direction, and not its size. The other quantities are unchecked. No measured shift was compared for Ho.", "limits": "There is no silicon channel, gate metal or fixed charge, and the layer was put at the interface by hand. The potentials have no explicit long-range electrostatics. PET-MAD's energies favour large dipoles more than r²SCAN's do, so it probably exaggerates differences between layers. The slab's free faces can set its gap. The melt's height is fixed by an assumed volume for each oxide, which the added thickness mostly repeats.", "note": "This is one small glass. Its step scatters from glass to glass by 0.6 to 1.2 V, depending on the layer, so only the mean of many is a prediction. A state's shares are as our DFT code divides it among the atoms, and another division would give other shares.", "caution": "Some of these results are doubtful; see the notes after them.", "zero_of_the_shifts": "The blank only adds HfO₂ to HfO₂, which should shift nothing, yet its vacuum step lies 0.26 ± 0.05 V from that of the stack with no layer, for an unknown cause. So the zero of these shifts is unsure by about that much, and those from the blank were mostly more negative than the measured ones.", "threshold_shift_of_all_cells_V": {"mean": -0.288, "standard_error": 0.065, "cells": 128, "mean_from_the_stack_with_no_layer": -0.023}, "r2SCAN": {"vacuum_step_hafnia_less_silica_eV": -1.726, "slab_gap_eV": 3.925, "highest_filled_state_shares": {"O": 0.95, "Si": 0.01, "Hf": 0.03, "Ho": 0.01}, "lowest_empty_state_shares": {"O": 0.39, "Si": 0.0, "Hf": 0.6, "Ho": 0.01}, "threshold_shift_V": 0.024, "largest_force_left_eV_per_angstrom": 0.384, "dopants": {"Ho": {"effective_coordination_number": 5.59, "oxygen_bond_angstrom": 2.252, "share_of_its_oxygens_on_Si": 0.41, "share_of_its_oxygens_on_Hf": 0.62}}, "Si_O_Si_bridges": 43, "oxygens_on_one_Si": 10, "O_O_bonds": 0}, "structure_from_the_learned_potentials": {"cell_angstrom": [10.5, 10.5, 29.0], "elements": "O O O O O Si Si Si Si O Si Si O O O O O O O O Si Si O O Si Si O O O O Si O O Si Si O O Si O O Si Si Si Si O Si O O O O O O Si Si O O O Si O O O O O Si O O O O O Si O O Hf O Hf Hf Hf Hf O O O O O O O O O O O Hf O O O O O O O O O O O O O O Hf Hf Hf O O O O O Hf Hf Hf O O O O O Hf Hf Hf Hf Hf Hf O Hf O Hf Hf O O O O O Hf Hf O O Hf O O O O O Ho O Ho O O O Ho Ho O Ho O O Ho O Ho O O Ho", "tags": "01101001111001001110010101100011110000111111101110000111000000000011100122111121112121122122212112121221121221212121121212212222112211112122211211111111111111111111", "positions_angstrom": [[1.5, 6.109, 8.552], [0.091, 2.242, 11.217], [3.887, 7.337, 12.602], [9.453, 1.032, 5.225], [9.595, 8.985, 11.846], [4.208, 8.184, 6.23], [9.647, 2.476, 6.02], [9.203, 8.315, 13.296], [0.532, 9.015, 11.06], [3.812, 9.327, 10.641], [7.423, 4.308, 9.553], [3.072, 6.487, 8.418], [7.533, 4.379, 7.921], [8.912, 6.792, 12.747], [8.498, 3.562, 5.606], [2.8, 2.696, 7.544], [2.195, 1.627, 9.766], [9.689, 4.54, 12.227], [7.9, 8.754, 14.264], [9.347, 2.106, 7.583], [7.524, 4.675, 6.335], [9.204, 5.805, 11.396], [7.769, 8.031, 7.664], [5.924, 4.251, 10.221], [6.704, 9.218, 7.694], [0.274, 7.106, 8.919], [10.491, 8.523, 14.228], [3.265, 4.152, 5.46], [8.193, 6.123, 5.95], [9.105, 8.671, 5.424], [1.531, 1.475, 11.232], [6.01, 2.593, 12.19], [9.2, 0.6, 9.724], [6.624, 1.097, 12.167], [9.963, 10.041, 5.736], [0.976, 9.902, 5.217], [5.645, 8.907, 6.508], [2.952, 1.328, 8.409], [5.925, 0.382, 10.905], [4.296, 4.332, 12.505], [7.266, 7.865, 15.581], [3.314, 7.859, 11.187], [9.104, 1.839, 10.786], [5.779, 4.168, 11.854], [10.237, 6.451, 10.314], [2.338, 2.895, 5.987], [1.163, 10.417, 11.376], [3.518, 6.799, 9.972], [5.704, 7.551, 15.268], [3.351, 7.867, 7.583], [0.69, 3.065, 5.855], [9.98, 10.101, 7.358], [4.397, 5.188, 6.098], [4.963, 10.17, 9.829], [5.871, 9.081, 9.069], [6.696, 5.063, 12.858], [5.934, 4.643, 5.895], [2.359, 10.478, 5.832], [3.961, 5.355, 7.666], [3.424, 9.337, 5.41], [2.252, 0.192, 7.464], [2.692, 1.472, 5.237], [4.458, 0.77, 8.672], [8.807, 7.499, 6.557], [10.143, 7.243, 7.42], [4.354, 6.725, 5.483], [0.532, 8.624, 9.479], [7.99, 5.605, 10.332], [8.248, 3.007, 10.063], [9.003, 0.622, 8.14], [7.481, 0.161, 7.71], [1.694, 7.973, 11.69], [3.941, 5.038, 23.354], [5.091, 3.287, 23.779], [3.374, 8.105, 19.668], [1.762, 4.434, 15.983], [2.274, 4.839, 19.364], [9.659, 6.125, 17.197], [10.341, 3.297, 23.783], [5.396, 2.416, 18.011], [8.003, 2.782, 15.17], [1.371, 3.218, 20.129], [2.649, 3.295, 23.73], [10.021, 1.98, 18.623], [5.412, 5.039, 21.965], [1.04, 10.145, 20.058], [0.184, 3.353, 15.318], [5.41, 8.54, 21.963], [10.338, 10.296, 23.778], [6.773, 3.455, 16.815], [7.896, 10.294, 23.728], [7.938, 8.544, 21.771], [5.412, 1.542, 21.96], [6.098, 0.566, 13.58], [2.646, 10.292, 23.726], [6.458, 6.82, 20.159], [4.059, 3.687, 19.994], [2.69, 1.547, 21.771], [2.575, 8.744, 15.24], [2.688, 8.546, 21.766], [6.173, 5.121, 17.758], [5.088, 10.291, 23.776], [5.086, 6.789, 23.778], [2.545, 8.731, 18.093], [3.751, 2.014, 16.836], [1.276, 10.297, 22.253], [4.867, 1.873, 19.846], [7.939, 5.043, 21.773], [10.337, 6.793, 23.779], [8.167, 6.541, 15.718], [7.894, 6.797, 23.729], [8.784, 4.292, 17.113], [6.53, 3.291, 22.253], [7.135, 8.51, 19.164], [1.28, 3.297, 22.255], [2.992, 5.648, 14.954], [3.856, 6.189, 19.336], [7.941, 1.546, 21.772], [0.279, 5.91, 15.343], [7.898, 3.294, 23.73], [5.617, 5.053, 19.585], [3.939, 8.54, 23.351], [9.189, 8.544, 23.356], [9.665, 2.224, 16.601], [6.526, 6.79, 22.254], [9.192, 5.043, 23.357], [2.645, 6.796, 23.722], [3.944, 1.54, 23.354], [1.385, 6.961, 20.063], [1.374, 1.405, 19.145], [6.527, 10.292, 22.253], [0.16, 8.546, 21.966], [6.595, 3.177, 20.139], [5.272, 3.165, 15.532], [8.839, 7.122, 18.898], [5.106, 8.594, 18.726], [9.193, 1.546, 23.358], [10.431, 8.415, 19.312], [0.162, 1.549, 21.967], [2.69, 5.041, 21.769], [1.275, 6.795, 22.25], [2.752, 2.75, 15.249], [1.435, 1.142, 17.113], [0.16, 5.045, 21.964], [4.755, 0.4, 16.108], [9.466, 0.443, 15.737], [9.061, 4.611, 14.278], [7.702, 1.682, 17.41], [8.186, 1.334, 19.556], [0.893, 5.278, 17.845], [2.544, 1.875, 12.366], [8.839, 9.697, 19.338], [4.296, 8.875, 16.602], [7.246, 0.507, 15.464], [3.38, 1.083, 18.814], [0.794, 9.71, 16.078], [2.828, 3.773, 17.667], [8.232, 1.236, 12.03], [4.912, 5.946, 13.938], [0.025, 8.164, 17.371], [1.788, 7.244, 14.001], [6.378, 0.025, 20.067], [7.196, 8.862, 16.896], [4.144, 2.332, 13.628]]}, "structure_after_r2SCAN": {"cell_angstrom": [10.5, 10.5, 29.0], "elements": "O O O O O Si Si Si Si O Si Si O O O O O O O O Si Si O O Si Si O O O O Si O O Si Si O O Si O O Si Si Si Si O Si O O O O O O Si Si O O O Si O O O O O Si O O O O O Si O O Hf O Hf Hf Hf Hf O O O O O O O O O O O Hf O O O O O O O O O O O O O O Hf Hf Hf O O O O O Hf Hf Hf O O O O O Hf Hf Hf Hf Hf Hf O Hf O Hf Hf O O O O O Hf Hf O O Hf O O O O O Ho O Ho O O O Ho Ho O Ho O O Ho O Ho O O Ho", "tags": "01101001111001001110010101100011110000111111101110000111000000000011100122111121112121122122212112121221121221212121121212212222112211112122211211111111111111111111", "positions_angstrom": [[1.5, 6.109, 8.552], [0.095, 2.27, 11.235], [3.818, 7.316, 12.57], [9.453, 1.032, 5.225], [9.572, 9.04, 11.617], [4.208, 8.184, 6.23], [9.647, 2.476, 6.02], [9.165, 8.421, 13.071], [0.556, 9.075, 10.927], [3.828, 9.339, 10.635], [7.421, 4.339, 9.525], [3.072, 6.487, 8.418], [7.533, 4.379, 7.921], [8.849, 6.885, 12.595], [8.498, 3.562, 5.606], [2.8, 2.696, 7.544], [2.181, 1.646, 9.752], [9.656, 4.624, 12.085], [7.827, 8.939, 13.944], [9.347, 2.106, 7.583], [7.524, 4.675, 6.335], [9.172, 5.893, 11.271], [7.769, 8.031, 7.664], [5.906, 4.302, 10.116], [6.704, 9.218, 7.694], [0.312, 7.157, 8.876], [10.418, 8.657, 14.034], [3.265, 4.152, 5.46], [8.193, 6.123, 5.95], [9.105, 8.671, 5.424], [1.54, 1.507, 11.225], [5.941, 2.641, 12.03], [9.214, 0.64, 9.722], [6.588, 1.168, 12.058], [9.963, 10.041, 5.736], [0.976, 9.902, 5.217], [5.645, 8.907, 6.508], [2.952, 1.328, 8.409], [5.98, 0.381, 10.811], [4.253, 4.404, 12.368], [7.095, 8.063, 15.2], [3.33, 7.86, 11.151], [9.111, 1.883, 10.782], [5.731, 4.237, 11.742], [10.228, 6.577, 10.264], [2.338, 2.895, 5.987], [1.174, 10.448, 11.361], [3.55, 6.799, 9.948], [5.545, 7.761, 14.896], [3.351, 7.867, 7.583], [0.69, 3.065, 5.855], [9.98, 10.101, 7.358], [4.397, 5.188, 6.098], [4.968, 10.156, 9.798], [5.864, 9.051, 9.056], [6.704, 5.1, 12.716], [5.934, 4.643, 5.895], [2.359, 10.478, 5.832], [3.961, 5.355, 7.666], [3.424, 9.337, 5.41], [2.252, 0.192, 7.464], [2.692, 1.472, 5.237], [4.458, 0.77, 8.672], [8.807, 7.499, 6.557], [10.143, 7.243, 7.42], [4.354, 6.725, 5.483], [0.625, 8.691, 9.353], [7.978, 5.689, 10.204], [8.253, 3.053, 10.068], [9.003, 0.622, 8.14], [7.481, 0.161, 7.71], [1.682, 8.006, 11.555], [3.731, 5.319, 22.936], [4.881, 3.568, 23.361], [3.116, 8.427, 19.149], [1.582, 4.692, 15.728], [2.076, 5.131, 19.037], [9.471, 6.351, 16.849], [10.131, 3.578, 23.365], [5.097, 2.58, 17.507], [7.93, 2.838, 14.858], [1.142, 3.519, 19.775], [2.439, 3.576, 23.311], [9.834, 2.224, 18.304], [5.202, 5.319, 21.547], [0.833, 10.365, 19.658], [0.071, 3.548, 15.019], [5.201, 8.821, 21.544], [10.128, 10.577, 23.36], [6.597, 3.628, 16.436], [7.686, 10.575, 23.31], [7.728, 8.825, 21.353], [5.202, 1.822, 21.542], [6.02, 0.662, 13.466], [2.436, 10.572, 23.307], [6.22, 7.116, 19.742], [3.886, 3.948, 19.599], [2.48, 1.828, 21.352], [2.477, 8.992, 14.83], [2.479, 8.826, 21.348], [6.01, 5.31, 17.383], [4.878, 10.571, 23.357], [4.876, 7.069, 23.359], [2.394, 9.054, 17.522], [3.269, 2.13, 16.601], [1.067, 10.578, 21.834], [4.715, 2.132, 19.414], [7.73, 5.324, 21.355], [10.127, 7.074, 23.361], [7.971, 6.738, 15.401], [7.684, 7.078, 23.31], [8.599, 4.482, 16.708], [6.32, 3.572, 21.835], [6.877, 8.797, 18.744], [1.07, 3.578, 21.836], [2.884, 5.956, 14.904], [3.647, 6.495, 18.896], [7.731, 1.827, 21.354], [0.099, 6.104, 15.073], [7.688, 3.575, 23.312], [5.401, 5.34, 19.178], [3.729, 8.82, 22.933], [8.979, 8.824, 22.938], [9.551, 2.444, 16.273], [6.316, 7.071, 21.836], [8.982, 5.324, 22.939], [2.435, 7.076, 23.303], [3.734, 1.821, 22.936], [1.192, 7.266, 19.652], [1.152, 1.683, 18.892], [6.318, 10.573, 21.835], [-0.049, 8.826, 21.548], [6.412, 3.437, 19.688], [5.332, 3.842, 14.974], [8.572, 7.376, 18.539], [4.888, 8.886, 18.252], [8.983, 1.827, 22.939], [10.11, 8.643, 19.004], [-0.048, 1.83, 21.548], [2.48, 5.321, 21.35], [1.065, 7.075, 21.832], [2.704, 3.108, 14.984], [1.296, 1.404, 16.835], [-0.05, 5.325, 21.546], [4.27, 0.764, 15.555], [9.503, 0.618, 15.46], [8.852, 4.771, 14.029], [7.512, 1.81, 17.053], [7.989, 1.586, 19.161], [0.671, 5.53, 17.565], [2.568, 1.88, 12.348], [8.589, 9.979, 18.94], [4.186, 9.176, 16.071], [7.405, 0.607, 15.149], [3.147, 1.25, 18.602], [0.769, 9.842, 15.824], [2.544, 3.957, 17.415], [8.206, 1.288, 12.018], [4.851, 5.811, 13.962], [-0.151, 8.364, 17.085], [1.745, 7.385, 13.759], [6.15, 0.301, 19.654], [7.027, 9.117, 16.485], [4.184, 2.356, 13.559]]}, "notes_on_the_results": {"known_limit": "Where our DFT code holds a lanthanide's 4f shell in the core, it uses pslibrary's PAW files with an added f projector. That projector was set by agreement with VASP, so a repeat in VASP isn't wholly independent. "}, "run_times": ["melt and quench of 2 cells with the learned potential PET-MAD, 64 runs (164 atoms): 2,412 to 5,199 s each on 4 vCPUs (AMD EPYC, Intel Xeon).", "r²SCAN relaxation in our DFT code, 128 runs (164 atoms): 117 to 1,041 s each on 16 vCPUs (AMD EPYC, Intel Xeon).", "HSE06 single point in our DFT code, 4 runs (164 atoms): 493 to 879 s each on 16 vCPUs (AMD EPYC, Intel Xeon)."]}